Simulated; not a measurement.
{"formula": "SrMg2Pt", "space_group": "Cmcm", "property": "surface energy and work function", "of": {"face": "(1 0 0)", "termination": "SrMg2Pt, with SrMg2Pt at 2.17 Å beneath it as cut"}, "method": {"name": "r²SCAN on a slab", "program": "dft", "known_error": "In our r²SCAN tests, work functions were 0.2 eV too low on average and up to 0.7 (37 faces of 16 crystals), and five elements' mean surface energies within 21% of measurement; compounds' are untested."}, "notes": ["The surface stress is rough: in our test on one face of a metal, it went from 0.8 to 1.9 N/m with the mesh and the thickness.", "The cut breaks 17.4 Sr–Mg (3.60 to 3.65 Å), 8.7 Mg–Pt (2.74 Å), 4.4 Mg–Mg (2.99 Å) and 4.4 Sr–Pt (3.28 Å) bonds per nm², for the two new faces together.", "The slab is bare and stoichiometric. A learned potential (PET-OMat) chose its cut and starting positions, from which r²SCAN relaxed it. A reconstruction may have been missed, and no other thickness was tried.", "The values leave out spin–orbit coupling."], "values": {"surface_energy_J_per_m2": 0.86, "work_function_eV": 3.12, "tensile_surface_stress_averaged_over_directions_N_per_m": 0.7, "outer_atoms_move_out_from_slab_middle_A": {"Sr": -0.07, "Pt": -0.25, "Mg": -0.04}}, "structure": {"cell": {"a": 4.338, "b": 11.295, "c": 8.131}, "sites": [["Sr", "4c", 0, 0.0515, 0.25], ["Mg", "8f", 0, 0.3297, 0.0617], ["Pt", "4c", 0, 0.7691, 0.25]], "relaxed_in": "r²SCAN", "starting_structure": "a calculated one from the Materials Cloud three-dimensional crystals database, as copied in the data set Massive Atomic Diversity", "slab": {"atoms": 40, "thickness_A": 10.8, "surface_cell": {"a": 8.13, "b": 11.3, "gamma": 90.0}}}, "ground_state": {"method": "r²SCAN", "program": "dft", "energy_above_hull_meV_per_atom": 0, "magnetic_order": "none"}, "run_times": {"this_property": ["The learned potential PET-OMat, first guess at the structure, which DFT may not use (8 atoms): 14 s on 4 vCPUs (Intel Xeon).", "The learned potential PET-OMat, screening and relaxations of candidate slabs, 3 runs (at most 112 atoms): from 30 s (1 face) to 2.6 min (13 faces) on 16 vCPUs (AMD EPYC), summing to 3.7 min.", "r²SCAN relaxation in a fixed cell, 3 runs (cell with vacuum, 4 steps): from 26 s (16 atoms, 81 k-points) to 54 s (40 atoms, 20 k-points) on 16 vCPUs (AMD EPYC), summing to 1.8 min.", "r²SCAN single point, 6 runs: from 8 s (8 atoms, 1,050 k-points) to 38 s (40 atoms, 35 k-points, cell with vacuum) on 16 vCPUs (AMD EPYC), summing to 2.3 min.", "Together these used 2.1 vCPU-hours.", "These runs were for 3 cuts of its faces together."]}}